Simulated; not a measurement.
{"formula": "Sb2S3", "space_group": "Pnma", "property": "a dopant's or impurity's charge states, levels and formation energy", "of": {"defect": "interstitial Zn"}, "series": ["Guests between the atoms in Sb2S3 (Pnma)", "Zn between the atoms in different crystals"], "results": {"r²SCAN+rVV10": {"method": {"name": "r²SCAN+rVV10 supercell at one k-point, searched from several starting structures in PBEsol, corrected for its size, and set against HSE06's band edges, with the energies of the states that are stable or nearly so from a larger supercell of 120 atoms at four k-points", "program": "VASP 6.6.1 for the supercells and the alignment of the band edges, and our DFT code for the host's permittivities, gap in HSE06 and competing phases, with our own scripts for the search, the relaxations and the size correction", "known_error": "As it's run here, against 10 measured levels of interstitials (all in Si or Ge), this method was 0.08 eV off on average, or 7% of the gap (18% at worst), where guessing mid-gap is 27% off. Any that it didn't find in the gap (2) count as at its edge. That passed our mark. The tests of the method as it's run here weren't blind: the calculation, and our rules for which values count, were refined after results on those cases had been seen, though nothing was fitted to them. Formation energies were checked only for 8 interstitial 3d metals in Si, and were 0.43 eV (16%) from measured ones on average, and mostly too low.", "formation_energies": "They are VASP's, all lowered by 0.04 eV, which is our DFT code's difference from it on single points at a charge of +2, each with its own elements. That is because VASP's PAW files here are lighter."}, "values": {"host_band_gap_in_HSE06_eV": 1.83, "stable_charges": [2, 0], "further_charges_may_be_stable": true, "transition_levels": [{"charges": "+2/0", "above_valence_band_eV": 1.12, "below_conduction_band_eV": 0.71}], "formation_energy_with_fermi_level_at_valence_band_top_eV": {"+2": -0.95, "+1": 0.53, "0": 1.28}, "formation_energy_with_fermi_level_in_mid_gap_eV": 0.87, "growth_for_these_energies": {"favours_the_defect": "most", "chemical_potentials_from_elements_at_0_K_eV": {"Zn": -1.42}, "in_equilibrium_with": ["elemental Sb", "solid ZnS from the Materials Project"]}, "capture_of_a_carrier": {"check_of_the_relaxation_energy": {"method": "r²SCAN+rVV10 in VASP, on its own structures, corrected for each cell's size", "in_the_first_supercell_at_one_k_point_eV": 0.99, "in_120_atoms_with_four_k_points_eV": 0.97}, "charge_before": 1, "captures": "electron", "zero_phonon_line_eV": 1.08, "relaxation_energy_eV": 0.99, "mean_phonon_energy_meV": null, "huang_rhys_factor": null, "classical_barrier_to_nonradiative_capture_eV": null, "emission_peak_if_radiative_eV": null, "emission_width_at_300_K_eV": null}}, "bader_charges": {"method": "Bader's partition of r²SCAN+rVV10's density in our DFT code, on VASP's structures and spins, in units of e. They are usually much smaller than formal charges.", "by_the_cell's_charge": {"+2": {"guest": 0.96, "nearest_neighbours": [{"element": "S", "count": 4, "mean_charge": -0.89, "in_the_perfect_crystal": -0.85}]}, "0": {"guest": 0.75, "nearest_neighbours": [{"element": "Sb", "count": 1, "mean_charge": 0.66, "in_the_perfect_crystal": 1.28}, {"element": "S", "count": 3, "mean_charge": -0.88, "in_the_perfect_crystal": -0.86}]}}}, "second_code": {"method": "Our DFT code repeated the stable states in r²SCAN+rVV10 as single points on VASP's structures and spins, with its own PAW files and its own energies of the elements. It then searched each for a lower electronic state, with the spin free and the atoms held. The structures, the band edges, any change in a larger supercell and any hydrogen-like estimate are taken from the first calculation, so those aren't checked.", "levels_above_valence_band": {"(+2/0)": {"VASP_eV": 1.12, "dft_eV": 1.13, "difference_as_percent_of_the_gap": 0.7}}, "formation_energy_from_the_elements_in_mid_gap": {"VASP_eV": -0.51, "dft_eV": -0.55, "difference_as_percent": -7.1}, "search_by_charge": {"+2": "It found no state more than 0.05 eV lower.", "0": "It found no state more than 0.05 eV lower."}}}, "HSE06": {"method": {"name": "HSE06 supercell at one k-point, with the atoms relaxed from where r²SCAN+rVV10 left them after a search in PBEsol, and corrected for its size, with r²SCAN+rVV10's changes of energy in a larger supercell of 120 atoms at four k-points", "program": "Our DFT code, after the semilocal runs in VASP 6.6.1, with our own scripts for the search, the relaxations and the size correction", "known_error": "As it's run here, against 9 measured levels of interstitials (all in Si or Ge), this method was 0.13 eV off on average, or 12% of the gap (28% at worst), where guessing mid-gap is 26% off. Any that it didn't find in the gap (2) count as at its edge. That missed our pass mark, since it lacked over a fifth of the levels. It gave no value for 1 more. The tests of the method as it's run here weren't blind: the calculation, and our rules for which values count, were refined after results on those cases had been seen, though nothing was fitted to them."}, "values": {"host_band_gap_eV": 1.84, "stable_charges": [2, 0], "further_charges_may_be_stable": true, "transition_levels": [{"charges": "+2/0", "above_valence_band_eV": 1.1, "below_conduction_band_eV": 0.73}]}}, "DD-RSH-CAM": {"method": {"name": "DD-RSH-CAM supercell at one k-point, with the atoms relaxed from where r²SCAN+rVV10 left them after a search in PBEsol, and corrected for its size, with r²SCAN+rVV10's changes of energy in a larger supercell of 120 atoms at four k-points", "program": "Our DFT code, after the semilocal runs in VASP 6.6.1, with our own scripts for the search, the relaxations and the size correction", "known_error": "As it's run here, against 9 measured levels of interstitials (all in Si or Ge), this method was 0.23 eV off on average, or 20% of the gap (54% at worst), and mostly too high, where guessing mid-gap is 26% off. Any that it didn't find in the gap (2) count as at its edge. That missed our pass mark, since it lacked over a fifth of the levels. It gave no value for 1 more. The tests of the method as it's run here weren't blind: the calculation, and our rules for which values count, were refined after results on those cases had been seen, though nothing was fitted to them."}, "values": {"host_band_gap_eV": 1.81, "stable_charges": [2, 0], "further_charges_may_be_stable": true, "transition_levels": [{"charges": "+2/0", "above_valence_band_eV": 1.12, "below_conduction_band_eV": 0.69}]}}}, "agreement": "The functionals r²SCAN+rVV10, HSE06 and DD-RSH-CAM agree that this defect can turn positive (a donor level), and that it is stable at a charge of +2 and 0. A level counts here however deep it is, and needn't dope the crystal. Further charges may be stable in each. The one level that can be compared is (+2/0): r²SCAN+rVV10, HSE06 and DD-RSH-CAM put it 61%, 60% and 62% of the way up their gaps, and differ by 2% of the gap. These results aren't independent: the hybrids start from r²SCAN+rVV10's structures and spins, or from each other's, and try no other charge, and r²SCAN+rVV10 takes HSE06's band edges.", "formation_energy_from_the_elements_in_mid_gap": {"about": "The guest comes from its element at 0 K, and any atom that it replaces returns to its own, so no compound limits their chemical potentials. The Fermi level is in the middle of HSE06's gap, and each method has its own lowest charge there. The elements have r²SCAN's structures and magnetic orders in each method, but for weak moments and moves worth under 0.05 eV, and any change that r²SCAN found in a larger supercell is added in each. Unless it's noted otherwise, the r²SCAN and rev-vdW-DF2 values are VASP's, shifted by our DFT code's difference from it on single points in r²SCAN. The HSE06 value comes from the same code and supercells as its levels, with no dispersion forces. The rev-vdW-DF2 value comes from single points in VASP on r²SCAN's structures and spins, at each charge within 0.5 eV of the lowest in r²SCAN. HSE06's and rev-vdW-DF2's formation energies haven't been checked against measurements.", "r²SCAN+rVV10": {"program": "VASP, shifted towards our DFT code", "charge": 2, "energy_eV": -0.55}, "HSE06": {"program": "our DFT code", "charge": 2, "energy_eV": -0.51, "by_charge_with_fermi_level_at_valence_band_top_eV": {"+2": -2.35, "0": -0.14}}, "rev-vdW-DF2": {"program": "VASP, shifted towards our DFT code", "charge": 2, "energy_eV": -0.41}, "agreement": {"on_the_sign": "they agree", "spread_eV": 0.14, "spread_as_percent_of_the_mean_size": 29}}, "explaining_quantities": {"about": "These are for the first supercell, and the charges that came out stable, except those whose energy is only an estimate. Each functional relaxes from the last one's structure, and stops once it's predicted to gain under 8 meV more (16 in r²SCAN, after its first step), so distances may be a few hundredths of an Å off its own minimum, or still the last one's. One k-point can split bonds that should be equal, by as much as 6% for a soft centre in a narrow gap, and so a splitting of that size doesn't show a real distortion. A guest's move off its site may be false too. Orbitals are Kohn–Sham ones at the supercell's one k-point, which misses the band edges, and count from that functional's own valence-band top with no correction for the cell's charge, so they aren't transition levels. The nearest atoms needn't all be bonded.", "host_band_edges_on_r²SCAN+rVV10's_structure_with_the_mean_potentials_aligned": {"r²SCAN+rVV10": {"valence_band_top_eV": 0.0, "conduction_band_bottom_eV": 1.45}, "HSE06": {"valence_band_top_eV": -0.23, "conduction_band_bottom_eV": 1.6}}, "host_static_permittivity_in_r²SCAN_principal_values": [11.1, 76.5, 126.2], "r²SCAN+rVV10": {"moments_and_shares": "within VASP's atomic spheres", "by_charge": {"+2": {"nearest_atoms_Å": {"S": [2.3, 2.32, 2.32, 2.32]}, "largest_move_of_a_host_atom_Å": 0.24, "the_cell's_moment_μB": 0, "highest_filled_orbital": {"eV": -0.1, "percent_on_the_guest": 0}, "lowest_empty_orbital": {"eV": 1.58, "percent_on_the_guest": 9}}, "0": {"nearest_atoms_Å": {"S": [2.27, 2.3, 2.51], "Sb": [2.52]}, "largest_move_of_a_host_atom_Å": 1.65, "the_cell's_moment_μB": 0, "highest_filled_orbital": {"eV": 0.11, "percent_on_the_guest": 10}, "lowest_empty_orbital": {"eV": 1.78, "percent_on_the_guest": 0}}}}, "HSE06": {"moments_and_shares": "Hirshfeld's and Voronoi's, in our DFT code", "by_charge": {"+2": {"nearest_atoms_Å": {"S": [2.31, 2.32, 2.33, 2.33]}, "largest_move_of_a_host_atom_Å": 0.25, "the_cell's_moment_μB": 0, "highest_filled_orbital": {"eV": -0.15, "percent_on_the_guest": 0}, "lowest_empty_orbital": {"eV": 2.06, "percent_on_the_guest": 6}}, "0": {"nearest_atoms_Å": {"S": [2.3, 2.31, 2.5], "Sb": [2.56]}, "largest_move_of_a_host_atom_Å": 1.7, "the_cell's_moment_μB": 0, "highest_filled_orbital": {"eV": 0.08, "percent_on_the_guest": 9}, "lowest_empty_orbital": {"eV": 2.27, "percent_on_the_guest": 0}}}}, "DD-RSH-CAM": {"moments_and_shares": "Hirshfeld's and Voronoi's, in our DFT code", "by_charge": {"+2": {"nearest_atoms_Å": {"S": [2.33, 2.34, 2.34, 2.35]}, "largest_move_of_a_host_atom_Å": 0.25, "the_cell's_moment_μB": 0, "highest_filled_orbital": {"eV": -0.16, "percent_on_the_guest": 0}, "lowest_empty_orbital": {"eV": 2.04, "percent_on_the_guest": 6}}, "0": {"nearest_atoms_Å": {"S": [2.31, 2.33, 2.51], "Sb": [2.59]}, "largest_move_of_a_host_atom_Å": 1.72, "the_cell's_moment_μB": 0, "highest_filled_orbital": {"eV": 0.08, "percent_on_the_guest": 9}, "lowest_empty_orbital": {"eV": 2.24, "percent_on_the_guest": 0}}}}}, "structure": {"host": {"relaxed_in": "r²SCAN+rVV10", "relaxed_by": "our DFT code", "cell": {"a": 11.467, "b": 3.841, "c": 11.223}, "sites": [["Sb", "4c", 0.029, 0.25, 0.1735], ["Sb", "4c", 0.3524, 0.25, 0.9652], ["S", "4c", 0.0497, 0.25, 0.6223], ["S", "4c", 0.2047, 0.25, 0.3092], ["S", "4c", 0.3759, 0.25, 0.561]], "starting_structure": "a calculated one from the Materials Project"}, "defect_in_r²SCAN+rVV10": {"supercell_vectors_Å": [[0.0, 0.0, -11.223], [0.0, -11.467, 0.0], [-11.522, 0.0, 0.0]], "the_16_nearest_atoms_from_the_guest_by_charge_Å": {"+2": [["S", -0.02, 2.13, 0.88], ["S", 1.88, -0.69, -1.17], ["S", -1.88, -0.69, -1.16], ["S", 0.02, -1.66, 1.62], ["Sb", -1.98, -2.79, 0.29], ["Sb", 1.99, -2.78, 0.3], ["Sb", -0.02, -1.43, -3.14], ["Sb", 1.95, 1.0, 2.81], ["Sb", -1.98, 1.0, 2.81], ["Sb", 1.9, 3.06, -1.38], ["Sb", -1.96, 3.06, -1.38], ["S", -0.01, -3.64, -2.0], ["S", 3.82, 2.11, 0.95], ["S", -3.84, -1.67, 1.58], ["S", -3.85, 2.11, 0.94], ["S", 3.86, -1.67, 1.59]], "0": [["S", 0.72, 1.75, -1.25], ["S", -1.37, 0.7, 1.71], ["S", -1.17, -1.19, -1.87], ["Sb", 1.69, -1.65, 0.88], ["Sb", -3.19, -0.39, 0.51], ["S", 2.77, 0.6, 1.69], ["Sb", -1.2, 1.03, -2.98], ["S", 2.69, -1.3, -1.95], ["S", -3.16, 1.62, -1.15], ["S", 0.72, -2.27, 3.14], ["Sb", 2.62, 1.01, -2.83], ["Sb", 0.71, 3.26, 2.7], ["S", 0.64, -4.26, 0.19], ["Sb", 0.7, -2.39, -3.64], ["Sb", -1.27, -1.03, 4.25], ["S", -1.22, 4.35, 0.98]]}}}, "notes": {"on all the methods": ["Charges from +2 to 0 were calculated, in a supercell of 60 atoms whose images lie 11.2 Å apart. There, at one mean-value k-point, away from Γ, VASP relaxed 100 defect structures with PBEsol, and then, with r²SCAN+rVV10, the best at each charge that the defect held. A relaxation stops, often at its first step in the second functional, once it is predicted to gain under 4 meV more in the first or 8 meV in the second (16 after its first step), and that gain is counted. One that runs out of steps may have up to 50 meV left. The size correction (after Kumagai and Oba) uses a static permittivity of 11 to 126 by axis. Of the structures in PBEsol, 72 began from random places, at charges of +2, +1 and 0. An earlier best structure at each such charge was also relaxed further in PBEsol, towards a tolerance of 0.2 meV. Where PBEsol left other forms near the best there, the lowest few were relaxed in r²SCAN+rVV10 too. Last, three in PBEsol began from the best structure of a nearby charge. That stage found no clearly lower state that is counted. Since the first supercell's size can decide between close structures, one more of them, at a charge of 0, was relaxed in r²SCAN+rVV10 in a larger one too. No clearly lower state came of that.", "No run was made at a negative charge, since the search stops where PBEsol shows no level of the defect's own for more electrons, so such a state isn't ruled out.", "Only its likeliest places and some random ones were calculated, so a lower one may have been missed.", "A guest that takes a host atom's site, and leaves that atom between the others, can count as this defect too, but the search often misses such forms. The values aren't compared with those of the two as separate defects, which may cost less.", "Only the nearest neighbours are listed, so longer bonds may be left out.", "Every value leaves out spin–orbit coupling, which in r²SCAN+rVV10 narrows the host's gap by 0.06 eV (4%).", "The host was relaxed with its symmetry kept. On a coarser k-mesh that both codes took, VASP's gap with the supercell's PAW files differs from our DFT code's in HSE06 by −0.042 eV (−2.3%), and in DD-RSH-CAM by −0.082 eV (−4.5%). The conduction-band bottom is set by our DFT code's gap, so depths below it from VASP's cells would change by as much against VASP's own.", "DD-RSH-CAM's share of exact exchange comes from the electronic permittivity in r²SCAN, and wasn't made self-consistent. Fitted to the screening in the random-phase approximation on r²SCAN's bands, its inverse range is 1.24 Å⁻¹.", "The search can still miss a lower structure. In 91 settled defects of a random sample, twelve further random starting structures at each charge that they held lowered the least energy at some Fermi level by over 0.1 eV in 11, in r²SCAN's first supercell. The median of those falls was 0.4 eV (17% of the gap), and the largest 1.9 eV. Counting unstable charges too, 27 of 424 states fell by over 0.1 eV. This record's search had one more round than was tested there, and how often that still misses a structure wasn't measured.", "To scale any error here, 0.1 eV is 5.5% of this crystal's gap in HSE06. The tests and other runs of ours that the methods' notes cite mostly used earlier builds of the programs."], "on r²SCAN+rVV10": ["Aligned by the mean electrostatic potential, HSE06's valence-band top lies 0.23 eV below r²SCAN+rVV10's, and its conduction-band bottom 0.15 eV above r²SCAN+rVV10's, whose gap is 1.45 eV with the supercell's settings. Unless it is said below, a deep level stays put while those edges move, so its depth changes by that edge's shift.", "With r²SCAN+rVV10, VASP also relaxed the states that are stable or nearly so in a larger supercell, of 120 atoms whose images lie 16.0 Å apart, and corrected them likewise. That changed their energies by +0.04 eV at +2, −0.03 eV at +1 and −0.07 eV at 0. In that cell they and the perfect crystal were last relaxed with four k-points in place of one, which by itself changed their energies by up to 0.01 eV. The results include those changes, while the structures and the relaxation that follows a capture are the first cell's. Any other charge takes the change of the nearest one that was repeated. Counting from the valence-band top, the first cell alone gave (+2/0) at 1.17 eV.", "The level (+2/0) takes more than one electron at once (negative U), and there the charge +1 lies 0.37 eV higher.", "At a charge of +2, it has 4 S at 2.31 Å. At a charge of 0, it has 3 S at 2.27 to 2.51 Å and 1 Sb at 2.52 Å, and one Sb atom has moved 1.6 Å away from it.", "From its element at 0 K, whatever else that would form, it costs 1.42 eV less.", "At a charge of +1 the defect can capture an electron from the conduction-band bottom, which frees 1.08 eV. The atoms then rearrange, by 28.1 amu^½ Å in mass-weighted distance, and give 0.99 eV to phonons, so the emission peaks at 0.09 eV. Of that relaxation, 0.09 eV is the correction for the cell's size, mostly for the ions' polarisation beyond it. The motion and its forces are only those within the cell. An atom moves by 1.5 Å or more, even to the nearest copy of the final structure. Any error in HSE06's gap passes into these energies. So this capture's relaxation probably includes a step from one well to another, which one pair of parabolas doesn't describe, and no phonon energy, Huang–Rhys factor, barrier or width is given. This capture is at the level (+1/0), 0.75 eV above the valence-band top and 1.08 eV below the conduction-band bottom. That isn't among the levels above, since the state at a charge of +1 misses being stable by 0.37 eV where it comes nearest. In that state, with one unpaired electron and 39% of the atoms' spin on one Sb, it has 4 S at 2.24 to 2.34 Å. With the atoms held, the captured electron's level lies near its band as the supercell's own run has that, which needn't be at the edge from which these energies count. So it may be mixed with that band's states, which would weaken the forces, and the phonons' energy, the Huang–Rhys factor and any emission's width aren't settled. By these energies so much of what the capture frees goes to phonons that it would hardly give light, so its peak is only for information. In our tests of an earlier version of this method in GaN, emission peaks were 0.15 to 0.9 eV too low, or 4 to 26% of its gap.", "With the Fermi level less than 0.48 eV above the valence-band top its energy is below zero, so it would form until it had pushed the Fermi level back.", "The chemical potentials rest on energies at 0 K in r²SCAN+rVV10, by our DFT code, of the elements, the host and any competing phases, each relaxed within its symmetry and searched for lower magnetic states in small cells. Those phases were picked from lists of known and predicted crystals by earlier calculations and learned potentials' estimates, so one may have been missed. Unmeasured cells that seem to be only the host with a little of the guest weren't counted."], "on HSE06": ["Our DFT code then relaxed the perfect cell and three of the defect's structures in HSE06, on the same lattice but without dispersion forces. The perfect cell's atoms moved by up to 0.03 Å, which gained 0.14 eV, and the defect's structures were given the same moves beforehand. The valence-band top and the gap of 1.84 eV are HSE06's by our DFT code for the crystal's own cell, whose atoms were relaxed likewise, but on a k-mesh and with its symmetry kept. That widened the gap by 0.01 eV.", "At each structure's end our DFT code searched for a lower electronic state, with the net spin free. The atoms were held in that search, so it can miss a state that is lower only once they have moved. For the states that count it found none more than 0.03 eV lower.", "With r²SCAN+rVV10, VASP also relaxed the states that are stable or nearly so in a larger supercell, of 120 atoms whose images lie 16.0 Å apart, and corrected them likewise. That changed their energies by +0.04 eV at +2, −0.03 eV at +1 and −0.07 eV at 0. In that cell they and the perfect crystal were last relaxed with four k-points in place of one, which by itself changed their energies by up to 0.01 eV. HSE06 wasn't run in that cell, and its energies at those charges are given the same changes. Any other charge takes the change of the nearest one that was repeated.", "As the Fermi level rises through the gap, the defect's charge goes from +2 to 0. (+2/0) lies 1.10 eV above the valence-band top and 0.73 eV below the conduction-band bottom. It takes more than one electron at once (negative U), and there the charge +1 lies 0.50 eV higher. No negative state was found to be stable in the gap.", "Counting from the valence-band top, the study from r²SCAN+rVV10's energies, in HSE06's gap of 1.83 eV on r²SCAN's structure, has (+2/0) at 1.12 eV.", "At a charge of +2, it has 4 S at 2.32 Å. At a charge of 0, it has 3 S at 2.30 to 2.50 Å and 1 Sb at 2.56 Å, and one Sb atom has moved 1.7 Å away from it.", "The defect's own relaxation in HSE06 gained 0.02 eV at +2, 0.02 eV at +1 and 0.06 eV at 0.", "The following capture's numbers are only for information, and aren't settled, since one of its two states isn't counted as stable. At a charge of +1 the defect can capture an electron from the conduction-band bottom, which frees 1.23 eV. The atoms then rearrange, by 28.7 amu^½ Å in mass-weighted distance, and give 1.24 eV to phonons, which is more than that, so it gives off no light. Of that relaxation, 0.10 eV is the correction for the cell's size, mostly for the ions' polarisation beyond it. The motion and its forces are only those within the cell. An atom moves by 1.5 Å or more, even to the nearest copy of the final structure. Any error in HSE06's gap passes into these energies. So this capture's relaxation probably includes a step from one well to another, which one pair of parabolas doesn't describe, and no phonon energy, Huang–Rhys factor, barrier or width is given. This capture is at the level (+1/0), 0.61 eV above the valence-band top and 1.23 eV below the conduction-band bottom. That isn't among the levels above, since the state at a charge of +1 misses being stable by 0.50 eV where it comes nearest. In that state, with one unpaired electron and 37% of the atoms' spin on one Sb, it has 4 S at 2.24 to 2.36 Å."], "on DD-RSH-CAM": ["Our DFT code then relaxed the perfect cell and three of the defect's structures in DD-RSH-CAM, on the same lattice but without dispersion forces. The perfect cell's atoms moved by up to 0.03 Å, which gained 0.10 eV, and the defect's structures were given the same moves beforehand. The valence-band top and the gap of 1.81 eV are DD-RSH-CAM's by our DFT code for the crystal's own cell, whose atoms were relaxed likewise, but on a k-mesh and with its symmetry kept. That widened the gap by 0.01 eV. DD-RSH-CAM's share of exact exchange falls from 100% at short range to 9% at long range, which is the inverse of the crystal's electronic permittivity, and is half way between at 0.4 Å.", "At each structure's end our DFT code searched for a lower electronic state, with the net spin free. The atoms were held in that search, so it can miss a state that is lower only once they have moved. For the states that count it found none more than 0.03 eV lower.", "With r²SCAN+rVV10, VASP also relaxed the states that are stable or nearly so in a larger supercell, of 120 atoms whose images lie 16.0 Å apart, and corrected them likewise. That changed their energies by +0.04 eV at +2, −0.03 eV at +1 and −0.07 eV at 0. In that cell they and the perfect crystal were last relaxed with four k-points in place of one, which by itself changed their energies by up to 0.01 eV. DD-RSH-CAM wasn't run in that cell, and its energies at those charges are given the same changes. Any other charge takes the change of the nearest one that was repeated.", "As the Fermi level rises through the gap, the defect's charge goes from +2 to 0. (+2/0) lies 1.12 eV above the valence-band top and 0.69 eV below the conduction-band bottom. It takes more than one electron at once (negative U), and there the charge +1 lies 0.45 eV higher. No negative state was found to be stable in the gap.", "Counting from the valence-band top, the study from r²SCAN+rVV10's energies, in HSE06's gap of 1.8 eV, has (+2/0) at 1.12 eV. That puts (+2/0) 0.71 eV below HSE06's conduction-band bottom.", "At a charge of +2, it has 4 S at 2.34 Å. At a charge of 0, it has 3 S at 2.31 to 2.51 Å and 1 Sb at 2.59 Å, and one Sb atom has moved 1.7 Å away from it.", "The defect's own relaxation in DD-RSH-CAM gained 0.02 eV at +2, 0.02 eV at +1 and 0.07 eV at 0.", "The following capture's numbers are only for information, and aren't settled, since one of its two states isn't counted as stable. At a charge of +1 the defect can capture an electron from the conduction-band bottom, which frees 1.14 eV. The atoms then rearrange, by 28.9 amu^½ Å in mass-weighted distance, and give 1.10 eV to phonons, so the emission peaks at 0.04 eV. Of that relaxation, 0.10 eV is the correction for the cell's size, mostly for the ions' polarisation beyond it. The motion and its forces are only those within the cell. An atom moves by 1.5 Å or more, even to the nearest copy of the final structure. Any error in DD-RSH-CAM's gap passes into these energies. So this capture's relaxation probably includes a step from one well to another, which one pair of parabolas doesn't describe, and no phonon energy, Huang–Rhys factor, barrier or width is given. This capture is at the level (+1/0), 0.67 eV above the valence-band top and 1.14 eV below the conduction-band bottom. That isn't among the levels above, since the state at a charge of +1 misses being stable by 0.45 eV where it comes nearest. In that state, with one unpaired electron and 33% of the atoms' spin on one Sb, it has 4 S at 2.27 to 2.37 Å."]}, "run_times": ["HSE06 single point, with a search for lower states, in our DFT code, 2 runs (60 to 61 atoms): 108 to 141 s each on 8 vCPUs (AMD EPYC, Intel Xeon).", "HSE06 relaxation, with a search for lower states, in our DFT code, 5 runs (60 to 61 atoms): 221 to 469 s each on 8 vCPUs (Intel Xeon).", "HSE06 band edges of the host in our DFT code, 2 runs (20 atoms): 21 to 49 s each on 16 vCPUs (AMD EPYC, Intel Xeon).", "HSE06 relaxation of the host's own cell in our DFT code (20 atoms): 162 s on 8 vCPUs (Intel Xeon).", "DD-RSH-CAM single point, with a search for lower states, in our DFT code, 2 runs (60 to 61 atoms): 144 to 539 s each on 8 vCPUs (Intel Xeon).", "DD-RSH-CAM relaxation, with a search for lower states, in our DFT code, 5 runs (60 to 61 atoms): 228 to 562 s each on 8 vCPUs (AMD EPYC).", "DD-RSH-CAM band edges of the host in our DFT code, 2 runs (20 atoms): 25 to 55 s each on 16 vCPUs (AMD EPYC, Intel Xeon).", "DD-RSH-CAM relaxation of the host's own cell in our DFT code (20 atoms): 129 s on 8 vCPUs (AMD EPYC).", "HSE06 single point of a reference in our DFT code (2 atoms): 15 s on 8 vCPUs (AMD EPYC).", "r²SCAN+rVV10 single point, with a search for lower states, in our DFT code, 3 runs (60 to 61 atoms): 37 to 113 s each on 8 vCPUs (AMD EPYC, Intel Xeon).", "r²SCAN+rVV10 single point of a reference in our DFT code (2 atoms): 6 s on 8 vCPUs (AMD EPYC)."]}